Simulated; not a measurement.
{"formula": "Sr2Mg3Cd", "space_group": "R-3m", "property": "Bader charges", "method": {"name": "r²SCAN, with Bader's analysis of the density", "program": "our DFT code", "known_error": "In our tests on over 100 crystals, our DFT code's and VASP's mean charges of an element differed by 0.01 e in the median, and by about 0.3 e at most, in perchlorates, where our DFT code's match a calculation with all the electrons."}, "notes": ["A Bader charge is not an oxidation state: in a salt it's usually smaller, and in an alloy it also counts how the atoms share the space.", "Our own script averages the atoms' charges, and gives any maximum of the density on a bond between two like atoms of a non-metal or metalloid to those atoms.", "Electrons between the atoms, as in an electride, count as an atom's unless the density has a maximum there."], "caution": "The crystal's structure or ground state is in some doubt; see the notes after the results.", "values": {"mean_charges_e": {"Sr": 1.2, "Mg": -0.13, "Cd": -2.0}, "mean_basin_volumes_Å3": {"Sr": 23.9, "Mg": 28.1, "Cd": 48.8}}, "structure": {"cell": {"a": 6.335, "c": 15.613}, "sites": [["Sr", "6c", 0, 0, 0.3739], ["Mg", "9d", 0.5, 0, 0.5], ["Cd", "3a", 0, 0, 0]], "relaxed_in": "r²SCAN", "starting_structure": "a calculated one, made by putting other elements into a structure from the Materials Project or the Crystallography Open Database and relaxing it with the learned potential PET-OMat"}, "ground_state": {"method": "r²SCAN", "program": "our DFT code", "energy_above_hull_meV_per_atom": 15, "magnetic_order": "none"}, "notes_on_the_results": {"notes": ["The remaining notes are on the crystal's structure and ground state.", "The crystal lies 15 meV per atom above another structure of this formula, one built by analogy with a form of Th₂Mg₃Cd, in space group P6_3/mmc."]}, "run_times": {"this_property": ["Our DFT code, r²SCAN single point with Bader charges (6 atoms, 8×8×8 k-mesh): 22 s on 4 vCPUs (Intel Xeon)."]}}